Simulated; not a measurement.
{"formula": "Y3RuO7", "space_group": "C222_1", "property": "surface energy and band edges", "of": {"face": "(1 1 0)", "terminations": ["1.5 O (out of 2 O), with 2 O at 0.28 Å and Y at 0.88 Å beneath it as cut", "0.5 O (out of 2 O), with 3 O at 1.47 Å, Y2Ru2 at 1.88 Å, 3 O at 2.30 Å, 2 O at 3.80 Å and 2 O at 4.09 Å beneath it as cut"]}, "method": {"name": "r²SCAN on a slab", "program": "dft"}, "notes": ["The cut shares one plane's atoms unevenly between the two sides, and a face that ends in a whole plane can have very different values.", "The cut breaks 13.8 Y–O (2.20 to 2.81 Å) and 3.2 Ru–O (1.92 to 1.97 Å) bonds per nm², for the two new faces together.", "The slab's two sides differ, so its energy and stress are their means, and any pair of numbers is in the order of the terminations.", "The slab is bare and stoichiometric. A learned potential (PET-OMat) chose its cut.", "The remaining notes are on the crystal's structure and ground state.", "r²SCAN can choose the wrong magnetic order, or give one to a crystal that really has none."], "caution": "Some of these results are doubtful; see the notes after them.", "structure": {"cell": {"a": 7.414, "b": 10.412, "c": 7.361}, "sites": [["Y", "4a", 0.0211, 0, 0], ["Y", "8c", 0.2329, 0.2682, 0.7542], ["Ru", "4a", 0.5002, 0, 0], ["O", "4b", 0, 0.1301, 0.25], ["O", "4b", 0, 0.5664, 0.25], ["O", "4b", 0, 0.8622, 0.25], ["O", "8c", 0.1871, 0.3752, 0.0341], ["O", "8c", 0.2, 0.3773, 0.4739]], "relaxed_in": "r²SCAN", "starting_structure": "a calculated one from the Alexandria database", "slab": {"atoms": 132, "thickness_A": 18.1, "surface_cell": {"a": 7.36, "b": 12.78, "gamma": 90.0}}}, "values": {"mean_surface_energy_J_per_m2": null, "ionisation_energy_eV": null, "electron_affinity_eV": null}, "ground_state": {"method": "r²SCAN", "program": "dft", "energy_above_hull_meV_per_atom": 0, "magnetic_order": "antiferromagnetic"}, "notes_on_the_results": {"notes": ["As cut, the slab has an electric field inside, from a polar cut or from charge that passes between its sides, and it wasn't relaxed. Another termination of this face needn't have one. Such a field tilts a slab's levels, and makes its energy depend on its thickness. So its figures are unreliable, and none is given as a value.", "The remaining notes are on the crystal's structure and ground state.", "Without a U, the gap in r²SCAN of a compound with moments on an open d shell can be several times too narrow.", "The ground state leaves out spin–orbit coupling, which is strong on Ru, and can change or remove the moments, and with them the order and any gap."], "on_the_method": {"known_error": "None applies, since it gives no value."}}, "run_times": {"this_property": ["The learned potential PET-OMat, first guess at the structure, which DFT may not use (22 atoms): 12 s on 4 vCPUs (AMD EPYC).", "The learned potential PET-OMat, screening and relaxations of candidate slabs, 4 runs: from 1.9 min (at most 200 atoms, 1 face) to 7.9 min (at most 96 atoms, 13 faces) on 16 vCPUs (AMD EPYC), summing to 17 min.", "r²SCAN relaxation in a fixed cell, 5 runs (spin-polarised, cell with vacuum): from 72 s (44 atoms, 9 k-points, 6 steps) to 4.8 min (132 atoms, 6 k-points, 6 steps) on 16 vCPUs (AMD EPYC), summing to 13 min.", "r²SCAN relaxation in a fixed cell (44 atoms, 9 k-points, spin-polarised, cell with vacuum, 8 steps): 7 s on one H100 GPU.", "r²SCAN single point, 17 runs (spin-polarised): from 12 s (22 atoms, 48 k-points) to 5.9 min (44 atoms, 440 k-points) on 16 vCPUs, summing to 35 min.", "r²SCAN single point, 2 runs (22 atoms, spin-polarised): 91 s (120 k-points) and 1.8 min (144 k-points) on 4 vCPUs.", "r²SCAN single point (132 atoms, 40 k-points, spin-polarised, cell with vacuum): 49 min on 32 vCPUs (Intel Xeon).", "r²SCAN single point with band energies, 3 runs (spin-polarised, cell with vacuum): from 2.4 min (66 atoms, 20 k-points, bands at 20 k-points) to 7.9 min (132 atoms, 12 k-points, bands at 14 k-points) on 16 vCPUs (AMD EPYC), summing to 13 min.", "r²SCAN single point with band energies (22 atoms, 36 k-points, bands at 1 k-point, spin-polarised): 21 s on 4 vCPUs (AMD EPYC).", "HSE06 single point with band energies (22 atoms, 36 k-points, bands at 2 k-points, spin-polarised): 92 s on 16 vCPUs (AMD EPYC).", "HSE06 single point, unfinished (88 atoms, 6 k-points, spin-polarised, cell with vacuum): 5.0 h on 32 vCPUs (AMD EPYC).", "HSE06 single point, 2 runs (44 atoms, 9 k-points, spin-polarised, cell with vacuum): 30 to 44 min each on 16 vCPUs (AMD EPYC).", "Together these used 227 vCPU-hours and 7 s of an H100.", "These runs were for 4 cuts of its faces together."]}}